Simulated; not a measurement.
{"formula": "HgSe", "space_group": "F-43m", "property": "relaxed structure and ground state", "method": {"name": "revPBE", "program": "dft", "in_general": "The crystal is relaxed with density functional theory in a plane-wave PAW code, using revPBE, a GGA functional, with spin. DFT starts from a learned potential's guess (PET-MAD or PET-OMat) where that lies near the starting structure, and from the starting structure too where the guess goes far. A few collinear magnetic orders are tried wherever a moment survives, and the relaxation keeps the starting symmetry unless such an order lowers it. All this is at 0 K, for perfectly ordered crystals, without zero-point energy, spin–orbit coupling, a Hubbard U or long-range dispersion forces."}, "structure": {"cell": {"a": 6.328}, "sites": [["Hg", "4a", 0, 0, 0], ["Se", "4c", 0.25, 0.25, 0.25]], "relaxed_in": "revPBE", "starting_structure": "a measured one from the Crystallography Open Database", "before_relaxation": {"space_group": "F-43m", "cell": {"a": 6.072}, "sites": [["Hg", "4a", 0, 0, 0], ["Se", "4c", 0.25, 0.25, 0.25]]}}, "values": {"volume_Å3_per_atom": 31.67, "density_g_per_cm3": 7.33, "formation_energy_eV_per_atom": -0.102, "band_gap_eV": 0.0, "magnetic_order": "none"}, "measured": ["Measured at an unlisted temperature: a = 6.084 Å (Earley, American Mineralogist 35, 337, 1950; COD 9000047). The relaxed volume is 12.5% larger.", "The calculation began from the structure of COD 1538962 (Inorganic Materials (USSR) 25, 198, 1989)."], "notes_on_the_results": {"notes": ["Relaxed HgSe: space group F-43m, 2 atoms in the primitive cell, 31.67 Å³ per atom, 7.33 g/cm³", "Neighbours: Hg has 4 Se at 2.74 Å [HgSe₄ tetrahedron]. Se has 4 Hg at 2.74 Å.", "Formation energy: −0.102 eV per atom, from fcc Hg (space group Fm-3m; revPBE puts this form 1 meV per atom lower than α-Hg) and trigonal Se (space group P3_121).", "Magnetism: no moments. No lower state came from starting with parallel spins.", "Band gap (revPBE): none, or under 0.05 eV, as the valence and conduction bands touch or nearly do. The density of states at the Fermi level, averaged over about 0.1 eV, is under 0.02 per eV per atom."]}, "run_times": {"this_calculation": ["revPBE single point, 4 runs (2 atoms): from 2 s to 5 s (both of those: 1,024 k-points, spin-polarised, light settings) on 4 vCPUs (Intel Xeon), summing to 13 s.", "revPBE relaxation, 2 runs (2 atoms): 12 s (15×15×15 k-mesh, 3 steps) and 30 s (12×12×12 k-mesh, 5 steps) on 4 vCPUs (Intel Xeon).", "revPBE single point with band energies, 3 runs (2 atoms, 9×9×9 k-mesh): from 2 s (bands at 2 k-points) to 7 s (bands at 376 k-points) on 4 vCPUs (Intel Xeon), summing to 13 s.", "Together these used 4.5 vCPU-minutes."]}}